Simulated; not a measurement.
{"formula": "Pb2RuF8", "space_group": "C2/m", "property": "a calculation that gave no result", "of": {"calculation": "magnetocrystalline anisotropy", "settings": {"functional": "r2SCAN", "self-consistent": false}}, "method": {"name": "magnetocrystalline anisotropy, for the crystal as relaxed in r²SCAN", "program": "dft"}, "notes": ["The remaining notes are on the crystal's structure and ground state.", "The magnetic orders were compared without spin–orbit coupling, which is strong on Ru, and can change which is lowest.", "r²SCAN can choose the wrong magnetic order, or give one to a crystal that really has none."], "caution": "The crystal's structure or ground state is in some doubt; see the notes after the results.", "structure": {"cell": {"a": 10.457, "b": 7.613, "c": 4.758, "beta": 109.58}, "sites": [["Pb", "4i", 0.3435, 0, 0.6475], ["Ru", "2a", 0, 0, 0], ["F", "4i", 0.1136, 0, 0.7701], ["F", "4i", 0.418, 0, 0.1903], ["F", "8j", 0.1193, 0.1794, 0.2524]], "relaxed_in": "r²SCAN", "starting_structure": "a calculated one from the Alexandria database"}, "ground_state": {"method": "r²SCAN", "program": "dft", "energy_above_hull_meV_per_atom": 0, "magnetic_order": "antiferromagnetic", "kind_of_order_is_decided_in_this_method": false}, "notes_on_the_results": {"notes": ["The anisotropy is not settled, since second variation couldn't be solved, and self-consistent runs alone aren't made for an order of so low a symmetry. The finest k-mesh has 48 points, with a smearing of 0.05 eV.", "The remaining notes are on the crystal's structure and ground state.", "The magnetic order is undecided, since the lowest states are too close to rank with confidence.", "The gap depends on the order: in r²SCAN and on the same k-points, another state, with a net moment of 2.0 μB per formula unit, has a gap that is 0.16 eV narrower.", "Without a U, the gap in r²SCAN of a compound with moments on an open d shell can be several times too narrow."]}, "run_times": {"this_calculation": ["r²SCAN single point with force-theorem magnetic anisotropy, stopped by an error (22 atoms, 48 k-points, spin-polarised): 27 s on 16 vCPUs (AMD EPYC).", "r²SCAN single point (22 atoms, 48 k-points, spin-polarised): 21 s on 16 vCPUs (Intel Xeon).", "pymatgen, Ewald sums of magnetic dipoles: 1 s on 4 vCPUs (AMD EPYC).", "Together these used 13 vCPU-minutes."]}}